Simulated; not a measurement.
{"formula": "TiOCl", "space_group": "Pmmn", "property": "Raman spectrum", "method": {"name": "harmonic modes at Γ, from force constants by displacements in r²SCAN+U+rVV10", "program": "The DFT code, with our own scripts for the modes and their symmetries", "known_error": "In our tests on 11 magnets with a gap, ten of them with a U, half of 62 measured Raman lines were met within 1.2%, and nine in ten within 3.8%."}, "notes": ["Only a few kinds of bond are examined in naming a mode's motion, so it may also stretch others.", "The magnetic order has less symmetry than the atoms, and the modes are averaged over its domains, so any splitting that it causes is left out.", "Scattering by magnons is left out.", "The remaining notes are on the crystal's structure and ground state.", "r²SCAN+U+rVV10 can choose the wrong magnetic order, or give one to a crystal that really has none.", "A U can give moments to a compound with one d electron that really has none, as it does the metal SrVO₃, and VO₂, whose ions really pair."], "structure": {"origin_choice": 2, "cell": {"a": 3.414, "b": 3.774, "c": 7.973}, "sites": [["Ti", "2a", 0.25, 0.25, 0.1204], ["O", "2b", 0.25, 0.75, 0.0549], ["Cl", "2b", 0.25, 0.75, 0.6654]], "relaxed_in": "r²SCAN+U+rVV10 (U = 1.4 eV on Ti)", "starting_structure": "a measured one from the Crystallography Open Database"}, "values": {"lines_allowed_by_symmetry": 9, "strongest_line_cm-1": null, "strongest_line_percent_of_area": null, "strongest_line_efficiency_1e-9_per_cm_per_sr": null, "total_efficiency_1e-9_per_cm_per_sr": null, "lines": [{"frequency_cm-1": 91, "symmetry": "B3g", "kinetic_energy_and_motion": "Cl 100%"}, {"frequency_cm-1": 143, "symmetry": "B2g", "kinetic_energy_and_motion": "Cl 57%, Ti 43%"}, {"frequency_cm-1": 201, "symmetry": "Ag", "kinetic_energy_and_motion": "Cl 68%, Ti 32%"}, {"frequency_cm-1": 218, "symmetry": "B3g", "kinetic_energy_and_motion": "Ti 97%"}, {"frequency_cm-1": 291, "symmetry": "B2g", "kinetic_energy_and_motion": "Ti 57%, Cl 43%"}, {"frequency_cm-1": 351, "symmetry": "Ag", "kinetic_energy_and_motion": "O 79%; stretches Ti–O"}, {"frequency_cm-1": 420, "symmetry": "B2g", "kinetic_energy_and_motion": "O 100%; stretches Ti–O"}, {"frequency_cm-1": 424, "symmetry": "Ag", "kinetic_energy_and_motion": "Ti 55%, Cl 24%, O 21%"}, {"frequency_cm-1": 598, "symmetry": "B3g", "kinetic_energy_and_motion": "O 97%; stretches Ti–O"}], "optical_modes_by_where_symmetry_allows_them": {"Raman": "3Ag + 3B2g + 3B3g", "infrared": "2B1u + 2B2u + 2B3u"}}, "ground_state": {"method": "r²SCAN+U+rVV10", "program": "dft", "energy_above_hull_meV_per_atom": 0, "magnetic_order": "antiferromagnetic"}, "notes_on_the_results": {"notes": ["The lines' areas aren't calculated. The DFT code gives a magnet's only in a GGA, and in PBEsol without a U this one has no gap, or almost none.", "A separate calculation of its harmonic spectrum, by frozen waves, found no imaginary mode at its own wavevectors."]}, "run_times": {"this_property": ["r²SCAN+U+rVV10 finite-difference Γ-point phonons with their ground state (12 atoms, 96 k-points, spin-polarised): 8.4 min on 16 vCPUs (Intel Xeon).", "PBEsol single point (12 atoms, 54 k-points, spin-polarised): 21 s on 4 vCPUs (Intel Xeon).", "Together these used 2.3 vCPU-hours."]}}